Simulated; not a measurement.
{"formula": "Ag2GaTe3", "space_group": "Cc", "property": "Bader charges", "method": {"name": "r²SCAN+rVV10, with Bader's analysis of the density", "program": "our DFT code", "known_error": "In our tests on over 100 crystals, our DFT code's and VASP's mean charges of an element differed by 0.01 e in the median, and by about 0.3 e at most, in perchlorates, where our DFT code's match a calculation with all the electrons."}, "notes": ["Sites are numbered by element in the order of the structure's list, and are given only where an element's atoms differ by 0.05 e or more.", "A Bader charge is not an oxidation state: in a salt it's usually smaller, and in an alloy it also counts how the atoms share the space.", "Our own script averages the atoms' charges, and gives any maximum of the density on a bond between two like atoms of a non-metal or metalloid to those atoms.", "Electrons between the atoms, as in an electride, count as an atom's unless the density has a maximum there.", "The values leave out spin–orbit coupling."], "values": {"mean_charges_e": {"Ag": 0.13, "Ga": 0.68, "Te": -0.31}, "charges_of_unlike_sites_e": {"Te1": -0.28, "Te2": -0.38, "Te3": -0.28}, "mean_basin_volumes_Å3": {"Ag": 24.5, "Ga": 18.3, "Te": 37.9}}, "structure": {"cell": {"a": 7.631, "b": 13.36, "c": 7.499, "beta": 108.67}, "sites": [["Ag", "4a", 0, 0.0848, 0], ["Ag", "4a", 0.005, 0.2547, 0.501], ["Ga", "4a", 0.0148, 0.418, 0.0111], ["Te", "4a", 0.374, 0.4149, 0.1175], ["Te", "4a", 0.383, 0.0772, 0.1372], ["Te", "4a", 0.3828, 0.2429, 0.618]], "relaxed_in": "r²SCAN+rVV10", "starting_structure": "a calculated one from the Alexandria database"}, "ground_state": {"method": "r²SCAN+rVV10", "program": "our DFT code", "energy_above_hull_meV_per_atom": 52, "magnetic_order": "none"}, "run_times": {"this_property": ["Our DFT code, r²SCAN+rVV10 single point with Bader charges (12 atoms, 288 k-points): 43 s on 16 vCPUs (AMD EPYC)."]}}